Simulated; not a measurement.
{"series": "dissociative adsorption, as the crystal changes (reaction: B₂H₆(g) → BH₃* + BH₃(g); face: (001)-2×1; cover of the other sites: H; strain: that of growth on Si; at the two atoms of one dimer (bare Si and bare Ge))", "what_changes": "the crystal", "about": "These values are gathered from the members' own records, and the series may have further members that aren't given here. A pair of members is compared in the methods that have both. The methods disagree on it if two put it in opposite orders, each by more than any stated margin, and it's otherwise too close to tell if one is within that margin. Signs are counted likewise. A percentage is null where the mean size is within the margin. Agreement between methods doesn't show that they're right.", "quantities": [{"quantity": "the largest rise on the whole way from the reactants to the products, any desorption included, in eV", "methods_and_checks": [{"for": ["Si"], "about": "Plane-wave PAW DFT on slabs in the DFT code, with no zero-point terms. A learned potential proposed the structures, r²SCAN+rVV10 converged them, and any other method is a single point on those. This sort of step missed our check against measurements. Against 3 measured activation energies of hydrides' and HCl's sticking on Si(001) and Ge(001), with zero-point terms added and the lowest of our mechanisms for each, r²SCAN+rVV10 was off by 0.33 eV on average (98% of their mean size), and too low in each. On the same structures the error was 0.26 eV (77%) in HSE06-D3(BJ), 0.21 eV (62%) in rev-vdW-DF2, 0.19 eV (57%) in RPBE. An apparent activation energy of sticking is only a rough measure of the saddle's energy from the gas. RPBE has no dispersion term, so can put a state that dispersion binds, as it does a large adsorbed molecule, far too high. The methods' agreement is therefore also counted without it."}, {"for": ["Si₀.₅Ge₀.₅", "Si₀.₇₅Ge₀.₂₅"], "about": "Plane-wave PAW DFT on slabs in the DFT code, with no zero-point terms. A learned potential proposed the structures, r²SCAN+rVV10 converged them, and any other method is a single point on those. This sort of step missed our check against measurements. Against 3 measured activation energies of hydrides' and HCl's sticking on Si(001) and Ge(001), with zero-point terms added and the lowest of our mechanisms for each, r²SCAN+rVV10 was off by 0.33 eV on average (98% of their mean size), and too low in each. On the same structures the error was 0.26 eV (77%) in HSE06-D3(BJ), 0.21 eV (62%) in rev-vdW-DF2, 0.19 eV (57%) in RPBE. An apparent activation energy of sticking is only a rough measure of the saddle's energy from the gas. RPBE has no dispersion term, so can put a state that dispersion binds, as it does a large adsorbed molecule, far too high. The methods' agreement is therefore also counted without it. A value “on a cluster” is a hybrid's on the slab, corrected to the named method on a cluster that is cut from it, and so isn't independent of that hybrid's."}], "members": [{"member": "Si", "note": "Its value was withheld."}, {"member": "Si₀.₅Ge₀.₅", "r²SCAN+rVV10": 0.59, "HSE06-D3(BJ)": 0.66, "rev-vdW-DF2": 0.7, "RPBE": 0.63, "ωB97M-V on a cluster": 0.53}, {"member": "Si₀.₇₅Ge₀.₂₅", "r²SCAN+rVV10": 0.58, "CCSD(T) on a cluster": 0.39, "HSE06-D3(BJ)": 0.63, "rev-vdW-DF2": 0.62, "RPBE": 0.55, "ωB97M-V": 0.43}], "agreement": {"margin": 0.03, "all methods but RPBE and ωB97M-V on a cluster and CCSD(T) on a cluster": {"on_each_member's_sign": {"agree": 2, "disagree": 0}, "on_each_pair's_order": {"agree": 0, "disagree": 0, "too_close_to_tell": 1}}, "all methods": {"on_each_member's_sign": {"agree": 2, "disagree": 0}, "on_each_pair's_order": {"agree": 0, "disagree": 0, "too_close_to_tell": 1}}, "HSE06-D3(BJ) against r²SCAN+rVV10": {"on_each_member's_sign": {"agree": 2, "disagree": 0}, "on_each_pair's_order": {"agree": 0, "disagree": 0, "too_close_to_tell": 1}, "mean_difference": 0.06, "mean_absolute_difference_as_percent_of_the_mean_size": 10.3, "mean_absolute_difference_in_changes_between_members_as_percent_of_their_mean_size": null}, "rev-vdW-DF2 against r²SCAN+rVV10": {"on_each_member's_sign": {"agree": 2, "disagree": 0}, "on_each_pair's_order": {"agree": 0, "disagree": 0, "too_close_to_tell": 1}, "mean_difference": 0.075, "mean_absolute_difference_as_percent_of_the_mean_size": 12.8, "mean_absolute_difference_in_changes_between_members_as_percent_of_their_mean_size": null}, "RPBE against r²SCAN+rVV10": {"on_each_member's_sign": {"agree": 2, "disagree": 0}, "on_each_pair's_order": {"agree": 0, "disagree": 0, "too_close_to_tell": 1}, "mean_difference": 0.005, "mean_absolute_difference_as_percent_of_the_mean_size": 6.0, "mean_absolute_difference_in_changes_between_members_as_percent_of_their_mean_size": null}}}, {"quantity": "the adsorption energy, in eV", "methods_and_checks": [{"for": ["Si"], "about": "Plane-wave PAW DFT on slabs in the DFT code, with no zero-point terms. A learned potential proposed the structures, r²SCAN+rVV10 converged them, and any other method is a single point on those. This sort of step missed our check against measurements. Against 3 measured activation energies of hydrides' and HCl's sticking on Si(001) and Ge(001), with zero-point terms added and the lowest of our mechanisms for each, r²SCAN+rVV10 was off by 0.33 eV on average (98% of their mean size), and too low in each. On the same structures the error was 0.26 eV (77%) in HSE06-D3(BJ), 0.21 eV (62%) in rev-vdW-DF2, 0.19 eV (57%) in RPBE. An apparent activation energy of sticking is only a rough measure of the saddle's energy from the gas. RPBE has no dispersion term, so can put a state that dispersion binds, as it does a large adsorbed molecule, far too high. The methods' agreement is therefore also counted without it."}, {"for": ["Si₀.₅Ge₀.₅", "Si₀.₇₅Ge₀.₂₅"], "about": "Plane-wave PAW DFT on slabs in the DFT code, with no zero-point terms. A learned potential proposed the structures, r²SCAN+rVV10 converged them, and any other method is a single point on those. This sort of step missed our check against measurements. Against 3 measured activation energies of hydrides' and HCl's sticking on Si(001) and Ge(001), with zero-point terms added and the lowest of our mechanisms for each, r²SCAN+rVV10 was off by 0.33 eV on average (98% of their mean size), and too low in each. On the same structures the error was 0.26 eV (77%) in HSE06-D3(BJ), 0.21 eV (62%) in rev-vdW-DF2, 0.19 eV (57%) in RPBE. An apparent activation energy of sticking is only a rough measure of the saddle's energy from the gas. RPBE has no dispersion term, so can put a state that dispersion binds, as it does a large adsorbed molecule, far too high. The methods' agreement is therefore also counted without it. A value “on a cluster” is a hybrid's on the slab, corrected to the named method on a cluster that is cut from it, and so isn't independent of that hybrid's."}], "members": [{"member": "Si", "note": "Its own record lists a doubt. Its largest rise ends at a product far above its lowest.", "r²SCAN+rVV10": -0.35, "HSE06-D3(BJ)": -0.42, "rev-vdW-DF2": -0.34, "RPBE": 0.15, "ωB97M-V": -0.43}, {"member": "Si₀.₅Ge₀.₅", "r²SCAN+rVV10": -0.32, "HSE06-D3(BJ)": -0.39, "rev-vdW-DF2": -0.28, "RPBE": 0.12, "ωB97M-V on a cluster": -0.35}, {"member": "Si₀.₇₅Ge₀.₂₅", "r²SCAN+rVV10": -0.31, "CCSD(T) on a cluster": -0.29, "HSE06-D3(BJ)": -0.38, "rev-vdW-DF2": -0.28, "RPBE": 0.11, "ωB97M-V": -0.37}], "agreement": {"margin": 0.03, "all methods but RPBE and ωB97M-V on a cluster and CCSD(T) on a cluster": {"on_each_member's_sign": {"agree": 3, "disagree": 0}, "on_each_pair's_order": {"agree": 1, "disagree": 0, "too_close_to_tell": 2}}, "all methods": {"on_each_member's_sign": {"agree": 0, "disagree": 3}, "on_each_pair's_order": {"agree": 0, "disagree": 1, "too_close_to_tell": 2}}, "HSE06-D3(BJ) against r²SCAN+rVV10": {"on_each_member's_sign": {"agree": 3, "disagree": 0}, "on_each_pair's_order": {"agree": 1, "disagree": 0, "too_close_to_tell": 2}, "mean_difference": -0.07, "mean_absolute_difference_as_percent_of_the_mean_size": 21.4, "mean_absolute_difference_in_changes_between_members_as_percent_of_their_mean_size": null}, "rev-vdW-DF2 against r²SCAN+rVV10": {"on_each_member's_sign": {"agree": 3, "disagree": 0}, "on_each_pair's_order": {"agree": 1, "disagree": 0, "too_close_to_tell": 2}, "mean_difference": 0.0267, "mean_absolute_difference_as_percent_of_the_mean_size": 8.2, "mean_absolute_difference_in_changes_between_members_as_percent_of_their_mean_size": null}, "ωB97M-V against r²SCAN+rVV10": {"on_each_member's_sign": {"agree": 2, "disagree": 0}, "on_each_pair's_order": {"agree": 1, "disagree": 0}, "mean_difference": -0.07, "mean_absolute_difference_as_percent_of_the_mean_size": 21.2, "mean_absolute_difference_in_changes_between_members_as_percent_of_their_mean_size": 50.0}, "RPBE against r²SCAN+rVV10": {"on_each_member's_sign": {"agree": 0, "disagree": 3}, "on_each_pair's_order": {"agree": 0, "disagree": 1, "too_close_to_tell": 2}, "mean_difference": 0.453, "mean_absolute_difference_as_percent_of_the_mean_size": 138.8, "mean_absolute_difference_in_changes_between_members_as_percent_of_their_mean_size": null}}}, {"quantity": "the reaction energy, in eV", "methods_and_checks": [{"for": ["Si"], "about": "Plane-wave PAW DFT on slabs in the DFT code, with no zero-point terms. A learned potential proposed the structures, r²SCAN+rVV10 converged them, and any other method is a single point on those. This sort of step missed our check against measurements. Against 3 measured activation energies of hydrides' and HCl's sticking on Si(001) and Ge(001), with zero-point terms added and the lowest of our mechanisms for each, r²SCAN+rVV10 was off by 0.33 eV on average (98% of their mean size), and too low in each. On the same structures the error was 0.26 eV (77%) in HSE06-D3(BJ), 0.21 eV (62%) in rev-vdW-DF2, 0.19 eV (57%) in RPBE. An apparent activation energy of sticking is only a rough measure of the saddle's energy from the gas. RPBE has no dispersion term, so can put a state that dispersion binds, as it does a large adsorbed molecule, far too high. The methods' agreement is therefore also counted without it."}, {"for": ["Si₀.₅Ge₀.₅", "Si₀.₇₅Ge₀.₂₅"], "about": "Plane-wave PAW DFT on slabs in the DFT code, with no zero-point terms. A learned potential proposed the structures, r²SCAN+rVV10 converged them, and any other method is a single point on those. This sort of step missed our check against measurements. Against 3 measured activation energies of hydrides' and HCl's sticking on Si(001) and Ge(001), with zero-point terms added and the lowest of our mechanisms for each, r²SCAN+rVV10 was off by 0.33 eV on average (98% of their mean size), and too low in each. On the same structures the error was 0.26 eV (77%) in HSE06-D3(BJ), 0.21 eV (62%) in rev-vdW-DF2, 0.19 eV (57%) in RPBE. An apparent activation energy of sticking is only a rough measure of the saddle's energy from the gas. RPBE has no dispersion term, so can put a state that dispersion binds, as it does a large adsorbed molecule, far too high. The methods' agreement is therefore also counted without it. A value “on a cluster” is a hybrid's on the slab, corrected to the named method on a cluster that is cut from it, and so isn't independent of that hybrid's."}], "members": [{"member": "Si", "note": "Its own record lists a doubt. Its largest rise ends at a product far above its lowest.", "r²SCAN+rVV10": 0.15, "HSE06-D3(BJ)": 0.19, "rev-vdW-DF2": 0.31, "RPBE": 0.52, "ωB97M-V": 0.02}, {"member": "Si₀.₅Ge₀.₅", "r²SCAN+rVV10": 0.22, "HSE06-D3(BJ)": 0.27, "rev-vdW-DF2": 0.42, "RPBE": 0.63, "ωB97M-V on a cluster": 0.18}, {"member": "Si₀.₇₅Ge₀.₂₅", "r²SCAN+rVV10": 0.17, "CCSD(T) on a cluster": 0.03, "HSE06-D3(BJ)": 0.22, "rev-vdW-DF2": 0.34, "RPBE": 0.55, "ωB97M-V": 0.05}], "agreement": {"margin": 0.03, "all methods but RPBE and ωB97M-V on a cluster and CCSD(T) on a cluster": {"on_each_member's_sign": {"agree": 2, "disagree": 0, "too_close_to_tell": 1}, "on_each_pair's_order": {"agree": 2, "disagree": 0, "too_close_to_tell": 1}}, "all methods": {"on_each_member's_sign": {"agree": 1, "disagree": 0, "too_close_to_tell": 2}, "on_each_pair's_order": {"agree": 2, "disagree": 0, "too_close_to_tell": 1}}, "HSE06-D3(BJ) against r²SCAN+rVV10": {"on_each_member's_sign": {"agree": 3, "disagree": 0}, "on_each_pair's_order": {"agree": 2, "disagree": 0, "too_close_to_tell": 1}, "mean_difference": 0.0467, "mean_absolute_difference_as_percent_of_the_mean_size": 25.9, "mean_absolute_difference_in_changes_between_members_as_percent_of_their_mean_size": 14.3}, "rev-vdW-DF2 against r²SCAN+rVV10": {"on_each_member's_sign": {"agree": 3, "disagree": 0}, "on_each_pair's_order": {"agree": 2, "disagree": 0, "too_close_to_tell": 1}, "mean_difference": 0.177, "mean_absolute_difference_as_percent_of_the_mean_size": 98.1, "mean_absolute_difference_in_changes_between_members_as_percent_of_their_mean_size": 57.1}, "ωB97M-V against r²SCAN+rVV10": {"on_each_member's_sign": {"agree": 1, "disagree": 0, "too_close_to_tell": 1}, "on_each_pair's_order": {"agree": 0, "disagree": 0, "too_close_to_tell": 1}, "mean_difference": -0.125, "mean_absolute_difference_as_percent_of_the_mean_size": 78.1, "mean_absolute_difference_in_changes_between_members_as_percent_of_their_mean_size": null}, "RPBE against r²SCAN+rVV10": {"on_each_member's_sign": {"agree": 3, "disagree": 0}, "on_each_pair's_order": {"agree": 2, "disagree": 0, "too_close_to_tell": 1}, "mean_difference": 0.387, "mean_absolute_difference_as_percent_of_the_mean_size": 214.8, "mean_absolute_difference_in_changes_between_members_as_percent_of_their_mean_size": 57.1}}}]}